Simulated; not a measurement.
{"formula": "CsGeI2Br", "space_group": "Cm", "property": "orbital make-up of the electronic states", "method": {"name": "r²SCAN+rVV10, with Löwdin's projections of the states", "program": "our DFT code", "known_error": "In our tests on 61 crystals, our DFT code and VASP agreed within 0.05 eV on a centre and 1 point on a share nine times in ten, but another choice of orbitals often changes a share by 10 to 60% of itself, and typically moves a centre by 0.1 eV, or by 0.3 for an early metal's d and 0.7 for a metal's p."}, "notes": ["Our DFT code projects the states on free atoms' orbitals, made orthogonal by Löwdin's method, and our own script averages over energy, so counts and shares are approximate.", "A shell's centre is the mean energy of the middle 80% of its filled states, over all its element's atoms, and its marks are the means around their 10% and 90% points. Its count includes its share of the bonds, so a formally empty shell has one too.", "Energies are from the valence-band top, and states are counted down to −17 eV. A shell may have gaps between its marks, so its centre is a mean and needn't be a level. Weight in a distant band can pull a mark far out, and the centre too.", "The shares of the highest filled and the lowest empty state are means over any states that are degenerate with them. Those within 0.3 eV can differ, since a flatter band nearby can outweigh that state.", "The rest of the states lies in shells that aren't named, such as most elements' outer s, or in no orbital, as between the atoms. Most metals' empty p shells aren't projected on, so their neighbours' counts and shares take in part of that weight.", "The empty d shell of Cs isn't projected on, so the other atoms' shares take in part of that weight.", "These states are calculated without spin–orbit coupling, which would split Br 4p, Cs 5p and I 5p."], "caution": "Some of these results are doubtful; see the notes after them.", "structure": {"cell": {"a": 8.446, "b": 8.316, "c": 5.646, "beta": 91.41}, "sites": [["Cs", "2a", 0, 0, 0], ["Ge", "2a", 0.4758, 0, 0.5437], ["I", "4b", 0.2534, 0.2488, 0.4981], ["Br", "2a", 0.4957, 0, 0.9856]], "relaxed_in": "r²SCAN+rVV10", "starting_structure": "a calculated one, made by putting other elements into a structure from the Materials Project or the Crystallography Open Database and relaxing it with the learned potential PET-OMat"}, "values": {"filled_shells": {"Cs 5p": {"electrons_per_atom": 6.0, "centre_eV": -8.79, "lower_mark_eV": -8.8, "upper_mark_eV": -8.8}, "Ge 4s": {"electrons_per_atom": 1.9, "centre_eV": -7.37, "lower_mark_eV": -11.4, "upper_mark_eV": -1.4}, "Ge 4p": {"electrons_per_atom": 1.9, "centre_eV": null, "lower_mark_eV": null, "upper_mark_eV": -1.9}, "I 5p": {"electrons_per_atom": 5.3, "centre_eV": -2.67, "lower_mark_eV": -4.7, "upper_mark_eV": -1.7}, "Br 4p": {"electrons_per_atom": 5.4, "centre_eV": -3.27, "lower_mark_eV": -5.3, "upper_mark_eV": -2.1}}, "shares_within_0.3_eV_of_the_valence_band_top_percent": {"I 5p": 44, "Ge 4s": 31, "Br 4p": 12, "Ge 4p": 11, "the rest": 2}, "shares_within_0.3_eV_of_the_conduction_band_bottom_percent": {"Ge 4p": 74, "I 5p": 8, "Br 4p": 3, "Ge 4s": 2, "the rest": 14}, "shares_of_the_highest_filled_state_percent": {"I 5p": 47, "Ge 4s": 35, "Br 4p": 14, "Ge 4p": 3, "the rest": 1}, "shares_of_the_lowest_empty_state_percent": {"Ge 4p": 79, "I 5p": 4, "Br 4p": 2, "Ge 4s": 1, "the rest": 14}}, "ground_state": {"method": "r²SCAN+rVV10", "program": "our DFT code", "energy_above_hull_meV_per_atom": 4, "magnetic_order": "none"}, "notes_on_the_results": {"notes": ["Part of Ge 4p lies far down, among the s bands, which pull its lower mark down to −13.4 eV, and can pull its centre too, which comes out at −4.91 eV, so neither is given as a value.", "The highest energy at which Cs 5p holds most of the states is −8.71 eV, with no empty range between that and the next filled states.", "At the valence-band top the band is so light that few k-points lie near it, so the shares within 0.3 eV of it may be off by 10 points.", "The remaining notes are on the crystal's structure and ground state.", "At its size, the gap in r²SCAN+rVV10 is typically 20 to 40% too narrow, by our tests, and can be under half the real one."]}, "run_times": {"this_property": ["Our DFT code, r²SCAN+rVV10 single point with density of states (5 atoms, 5×5×5 k-mesh, 10×10×10 k-mesh for the density of states): 17 s on 16 vCPUs (AMD EPYC)."]}}